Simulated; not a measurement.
{"formula": "SbO2", "space_group": "Pna2_1", "property": "relaxed structure and ground state", "method": {"name": "r²SCANh", "program": "dft", "in_general": "The crystal is relaxed with density functional theory in a plane-wave PAW code, using r²SCANh, a hybrid of r²SCAN with a tenth of exact exchange, with spin. DFT starts from a learned potential's guess (PET-MAD or PET-OMat) where that lies near the starting structure, and from the starting structure too where the guess goes far. A few collinear magnetic orders are tried wherever a moment survives, and the relaxation keeps the starting symmetry unless such an order lowers it. All this is at 0 K, for perfectly ordered crystals, without zero-point energy, spin–orbit coupling, a Hubbard U or long-range dispersion forces. Here r²SCAN relaxes each crystal first and searches its magnetic orders. r²SCANh then relaxes it again on a coarser k-mesh, and its energy is corrected to the usual mesh by the change that r²SCAN shows between the two. That leaves an error of about 2 meV per atom in an insulator, and up to 20 in a metal. Where both functionals give a crystal no moments and a gap of over 0.15 eV, and r²SCAN shows that the coarser mesh displaces its structure, that is corrected in the same way.", "caveats": ["This is the usual orthorhombic Sb₂O₄. An early report has it as cubic."]}, "values": {"volume_Å3_per_atom": 12.91, "density_g_per_cm3": 6.59, "formation_energy_eV_per_atom": -1.486, "band_gap_eV": 3.38, "least_direct_gap_eV": 3.41, "magnetic_order": "none"}, "structure": {"cell": {"a": 5.436, "b": 4.823, "c": 11.815}, "sites": [["Sb", "4a", 0.0227, 0.0386, 0], ["Sb", "4a", 0.1304, 0.5009, 0.2485], ["O", "4a", 0.0779, 0.8, 0.8047], ["O", "4a", 0.1502, 0.6662, 0.4063], ["O", "4a", 0.1529, 0.2965, 0.6933], ["O", "4a", 0.1809, 0.3394, 0.0943]], "relaxed_in": "r²SCANh", "starting_structure": "a measured one from the Crystallography Open Database", "before_relaxation": {"space_group": "Pna2_1", "cell": {"a": 5.434, "b": 4.809, "c": 11.779}, "sites": [["Sb", "4a", 0.0225, 0.0358, 0], ["Sb", "4a", 0.1273, 0.5008, 0.2483], ["O", "4a", 0.0822, 0.7979, 0.8052], ["O", "4a", 0.1482, 0.668, 0.4076], ["O", "4a", 0.1512, 0.2946, 0.6912], ["O", "4a", 0.1825, 0.3428, 0.0952]]}}, "measured": ["Measured at an unlisted temperature: a = 5.434 Å, b = 4.809 Å and c = 11.779 Å (Amador et al., Inorganic Chemistry, 1988; COD 9012516). The relaxed volume is 0.6% larger. In the measured cell, the relaxed fractional coordinates put every atom within 0.03 Å of its measured place."], "notes_on_the_results": {"notes": ["Relaxed SbO₂: space group Pna2_1, 24 atoms in the primitive cell, 12.91 Å³ per atom, 6.59 g/cm³", "Neighbours: Sb1 has 5 O (4 at 2.02 to 2.25 and 1 at 2.60 Å) [1 more O at 2.96 Å]. Sb2 has 6 O at 1.94 to 2.03 Å [SbO₆ octahedron, angles 81 to 99°]. O1 has 3 Sb (1 at 1.96, 1 at 1.97 and 1 at 2.60 Å, the nearest two 136° apart). O2 has 3 Sb (2 at 2.03 and 1 at 2.18 Å). O3 has 2 Sb at 1.94 and 1.96 Å (137° apart). O4 has 3 Sb (1 at 2.00, 1 at 2.02 and 1 at 2.25 Å). The shortest Sb–Sb distance is 3.40 Å.", "Formation energy: −1.486 eV per atom, from rhombohedral Sb (space group R-3m) and O₂ molecules.", "Magnetism: no moments.", "r²SCAN had relaxed the crystal to 13.04 Å³ per atom.", "Band gap (r²SCANh): 3.38 eV, indirect, from Γ to a point near k = (0, 0, 0.39). At their nearest, the two edges' k-points lie 0.21 Å⁻¹ apart. The least direct gap is 3.41 eV, at a point near k = (0, 0, 0.23). On this structure r²SCAN's gap is 2.70 eV, and its least direct gap is 2.73 eV. Here k is in the reciprocal axes of the conventional cell."]}, "run_times": {"this_calculation": ["r²SCAN single point, 4 runs (24 atoms): from 7 s (18 k-points) to 47 s (32 k-points, spin-polarised) on 4 vCPUs, summing to 1.9 min.", "r²SCAN relaxation (24 atoms, 32 k-points, 6 steps): 10 s on 16 vCPUs (AMD EPYC).", "r²SCANh relaxation (24 atoms, 18 k-points, 6 steps): 70 s on 16 vCPUs (AMD EPYC).", "r²SCAN single point with band energies (24 atoms, 32 k-points, bands at 70 k-points): 39 s on 16 vCPUs (Intel Xeon).", "r²SCAN single point with band energies, 2 runs (24 atoms, 32 k-points): 14 s (bands at 8 k-points) and 17 s (bands at 17 k-points) on 4 vCPUs (AMD EPYC).", "r²SCANh single point with band energies (24 atoms, 36 k-points, bands at 2 k-points): 61 s on 16 vCPUs (AMD EPYC).", "Together these used 58 vCPU-minutes."]}}